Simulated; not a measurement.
{"formula": "Tl2NiCrF6", "space_group": "I4/mmm", "property": "magnetic ordering temperature, exchange couplings and magnons", "method": {"name": "r²SCAN+U (U = 2.4 eV on Ni and 1 eV on Cr) fit to collinear orders' energies, with a classical Monte Carlo", "program": "The DFT code and UppASD 6.0.2", "known_error": "On oxides and fluorides with a U it was mostly too low, and came within a quarter of the measured ordering temperature for 7 of 9 in our first test but only 1 of 11 in a second, where it gave 0.1 to 2 times the measured one, and it was far too high for a ferromagnetic iodide."}, "notes": ["The couplings are from the energies of collinear orders, with the relaxed crystal held. 14 runs were made, in cells of up to 20 atoms. The k-meshes have 32 to 75 points.", "The magnons are from linear spin-wave theory without anisotropy.", "The Curie–Weiss temperature is much rougher than an ordering temperature, and can have the wrong sign where couplings compete.", "A coupling's neighbours are the number of such pairs that an atom of its first site has, on average.", "With a U the couplings and magnons may still be too strong. Classical spins order too low, which can hide that in the temperature.", "The values leave out spin–orbit coupling.", "The remaining notes are on the crystal's structure and ground state.", "In our tests on five chlorides and bromides, the gap in r²SCAN with a U was up to 1.5 eV too narrow. We have tested no fluoride, whose gap may be several eV too narrow.", "r²SCAN+U can choose the wrong magnetic order, or give one to a crystal that really has none."], "caution": "The crystal's structure or ground state is in some doubt; see the notes after the results.", "values": {"neel_temperature_K": 123, "mean_field_temperature_K": 181, "curie_weiss_temperature_K": -99, "model_keeps_the_order": true, "magnon_bandwidth_meV": 48, "fastest_magnon_speed_km_per_s": 8.9, "slowest_magnon_speed_km_per_s": 6.9, "mean_spins_with_what_they_induce_μB": {"Ni": 2.0, "Cr": 4.0}, "chief_couplings": [{"pair": "Ni–Cr", "distance_Å": 4.04, "neighbours": 2, "spins": "parallel", "J_meV": 5.4}, {"pair": "Ni–Cr", "distance_Å": 4.21, "neighbours": 4, "spins": "opposed", "J_meV": -10.1}, {"pair": "Cr–Cr", "distance_Å": 5.83, "neighbours": 8, "spins": "opposed", "J_meV": 0.12}, {"pair": "Cr–Cr", "distance_Å": 5.95, "neighbours": 4, "spins": "parallel", "J_meV": -0.5}, {"pair": "Ni–Ni", "distance_Å": 5.95, "neighbours": 4, "spins": "parallel", "J_meV": -1.5}]}, "structure": {"cell": {"a": 5.95, "c": 8.084}, "sites": [["Tl", "4d", 0, 0.5, 0.25], ["Ni", "2a", 0, 0, 0], ["Cr", "2b", 0, 0, 0.5], ["F", "4e", 0, 0, 0.2547], ["F", "8h", 0.2408, 0.2408, 0]], "relaxed_in": "r²SCAN+U (U = 2.4 eV on Ni and 1 eV on Cr)", "starting_structure": "a calculated one from the Alexandria database"}, "ground_state": {"method": "r²SCAN+U", "program": "dft", "energy_above_hull_meV_per_atom": 87, "magnetic_order": "antiferromagnetic"}, "notes_on_the_results": {"notes": ["They are fitted to E = −Σ J e·e over pairs of unit vectors, so a positive J favours parallel spins. There are 7 couplings, out to 7.2 Å, which take in those of longer bonds. Of the couplings, 2 are too small to tell from none, and taken as none. The fit misses the energies by 0.05 meV per spin, where those energies span 51 meV per spin.", "All of one atom's couplings add up to: Ni +45.4, Cr +48.1 meV. In such a sum each counts as positive where it favours this order. In the model, parallel spins lie 40 meV per spin above this order, with the structure held.", "In the model this order is stable against every small turn, so no spiral, canting or other order lies lower.", "With the same couplings, quantum spins that all had one S would have mean-field and Curie–Weiss temperatures (S + 1)/S times as large as these classical ones. But the model's moments differ in size, and if the real spins do too, no such factor holds.", "The remaining notes are on the crystal's structure and ground state.", "The lowest calculated mixture of competing phases rests on the fitted energy of Ni, with which that metal's compounds are usually off by 0.1 eV for each of its atoms, and seldom by over 0.3. Alloys and other metal-rich compounds of Ni are left out in r²SCAN+U, and one of them might lower the mixture."]}, "run_times": {"this_property": ["r²SCAN+U single point, 14 runs (spin-polarised): from 12 s (10 atoms, 75 k-points) to 60 s (20 atoms, 32 k-points) on 4 vCPUs (Intel Xeon), summing to 8.6 min.", "UppASD, classical Heisenberg Monte Carlo temperature scan with the model's ground state and spin waves (4 spins and 28 couplings per cell, supercells of some thousands of spins): 16 s on 16 vCPUs (Intel Xeon).", "Together these used 38 vCPU-minutes."]}}